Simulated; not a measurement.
{"formula": "BaAg2SiSe4", "space_group": "I-42m", "property": "point defect", "of": {"defect": "Si vacancy"}, "method": {"name": "r²SCAN+rVV10 supercell at one k-point, searched from several starting structures in PBEsol, corrected for its size, and set against HSE06's band edges", "program": "VASP 6.6.1, with our DFT code for the band edges and the permittivity, and pydefect 0.10.1 for the correction", "known_error": "This sort of defect wasn't checked systematically, but donors' levels deeper than 0.1 eV were 0.4 eV from measured ones on average, and anion vacancies' 0.6 eV; formation energies were 0.5 eV off for Schottky and Frenkel pairs, nearly all in halides, and a like calculation of neutral oxygen vacancies was 0.8 eV off."}, "notes": ["Charges from +2 to −4 were calculated, in a supercell of 48 atoms whose images lie 10.8 Å apart. There, at one mean-value k-point, away from Γ, VASP relaxed 39 defect structures with PBEsol, and then, with r²SCAN+rVV10, the best at each charge that the defect held. A relaxation stops, often at its first step in the second functional, once it is predicted to gain under 4 meV more in the first or 8 meV in the second, and that gain is counted. One that runs out of steps may have up to 50 meV left. The size correction (after Kumagai and Oba) uses a static permittivity of 9.7 to 11.1 by axis.", "Only the nearest neighbours are listed, so longer bonds may be left out.", "The remaining notes are on the crystal's structure and ground state.", "r²SCAN+rVV10 puts Cu's and Ag's filled d levels too high, so such a compound's gap is typically 0.6 to 1.1 eV too narrow, and can close."], "caution": "Some of these results are doubtful; see the notes after them.", "structure": {"cell": {"a": 7.073, "c": 8.221}, "sites": [["Ag", "4d", 0, 0.5, 0.25], ["Ba", "2a", 0, 0, 0], ["Si", "2b", 0, 0, 0.5], ["Se", "8i", 0.1887, 0.1887, 0.3458]], "relaxed_in": "r²SCAN+rVV10", "starting_structure": "a calculated one from the Open Quantum Materials Database"}, "values": {"stable_charges": null, "transition_levels": null, "formation_energy_with_fermi_level_at_valence_band_top_eV": null, "formation_energy_with_fermi_level_in_mid_gap_eV": null}, "ground_state": {"method": "r²SCAN+rVV10", "program": "our DFT code", "energy_above_hull_meV_per_atom": 0, "magnetic_order": "none"}, "notes_on_the_results": {"notes": ["The band edges are HSE06's, by our DFT code, 1.2 eV apart. Aligned by the mean electrostatic potential, HSE06's valence-band top lies 0.33 eV below r²SCAN+rVV10's, and its conduction-band bottom 0.23 eV above r²SCAN+rVV10's, whose gap is 0.64 eV with the supercell's settings. Unless it is said below, a deep level stays put while those edges move, so its depth changes by that edge's shift.", "The defect's levels aren't settled, since the perfect crystal itself gains by the distortion that the defect sets off.", "What follows is what came out all the same, and none of it is settled. Started from the distortion around one of the defect's states, the perfect supercell falls by 0.22 eV in PBEsol, and each state's energy may hold a gain of that kind. As the Fermi level rises through the gap, the defect's charge goes from 0 to −2, then −3. (0/−2) lies 0.31 eV above the valence-band top and 0.89 eV below the conduction-band bottom. It takes more than one electron at once (negative U), and there the charge −1 lies 0.29 eV higher. (−2/−3) lies 1.20 eV above the valence-band top and 0.01 eV below the conduction-band bottom.", "At a charge of −4, its 4 nearest Se (at first 2.27 Å away) move by up to 0.2 Å outwards and 0.1 Å inwards. At a charge of −2, one Ag atom nearby moves 1.2 Å towards the site, and then has 5 Se at 2.74 to 2.98 Å and 1 Ag at 3.02 Å, while 2 other Ag atoms move 0.7 to 0.8 Å, and two Se have formed a bond of 2.47 Å. At a charge of 0, one Ag atom nearby moves 1.3 Å towards the site, and then has 5 Se at 2.73 to 3.11 Å and 1 Ag at 2.94 Å, while one other Ag atom moves 0.7 Å, and 3 atoms have between them formed 2 Se–Se bonds of 2.38 to 2.45 Å. At a charge of −3 the defect has the trapped hole. It is shared by two Se, which close from 3.58 to 3.14 Å and hold 28% of its orbital each.", "At a charge of +2 it can rearrange, but the best such structure that was found misses being stable by 0.38 eV where it comes nearest: one Se atom nearby moves 1.9 Å, into the empty site, and then has 3 Se at 2.40 Å.", "Formation energy, not settled: 1.34 eV with the Fermi level in mid-gap (1.92 eV at the valence-band top and 0.13 eV at the conduction-band bottom), under the conditions of growth that favour the defect most, with a chemical potential, counted from the element at 0 K, of −1.76 eV for Si, in equilibrium with solid Ag₈SiSe₆ from Alexandria, solid Ba₂SiSe₄ from the Materials Project and solid AgSe₂ (structure by analogy). Under the conditions that favour it least, it costs 1.38 eV more.", "At a charge of 0 the defect can capture an electron from the conduction-band bottom, which frees 0.60 eV. Its luminescence isn't settled, since its levels aren't, so these numbers are only for information. The atoms then move, by 15.6 amu^½ Å in mass-weighted distance, and give 0.93 eV to phonons, which is more than that, so it gives off no light. Of that relaxation, 0.07 eV is the correction for the cell's size, mostly for the ions' polarisation beyond it. The motion and its forces are only those within the cell. By the forces that set off that motion, the phonons' mean energy is 17 meV, and so the Huang–Rhys factor is 56. The two states' parabolas cross 0.03 eV up, which is the classical barrier to capture without light. Any error in HSE06's gap passes into these energies. This capture is at the level (0/−1), 0.60 eV above the valence-band top and 0.60 eV below the conduction-band bottom. That isn't among the levels above, since the state at a charge of −1 misses being stable by 0.29 eV where it comes nearest. In that state, with one unpaired electron and 48% of the atoms' spin on two Se and one Ag, one Ag atom nearby moves 1.2 Å towards the site, and then has 5 Se at 2.72 to 3.09 Å and 1 Ag at 2.95 Å, while 2 other Ag atoms move 0.6 to 0.8 Å, and two Se have formed a bond of 2.42 Å.", "At a charge of +2, 0 and −2 at least one starting structure didn't settle, or rearranged the whole cell, and is left out. At a charge of −2 or above, the vacancy's holes can bond the anions around it in many ways. So further starting structures brought those anions together, or moved one towards the empty site. The most promising new structures, if any, were also relaxed in r²SCAN+rVV10, and count where it finds them clearly lower. A still lower one isn't ruled out. That near the conduction-band bottom, and at so high a charge, (−2/−3) may not lie in the gap at all, given the error of the correction for the cell's size.", "Another form of this crystal is 3 meV per atom lower, so this one may be unstable to a distortion that this supercell can't hold."]}, "run_times": {"this_property": ["Our DFT code, r²SCAN single point, 2 runs (8 atoms): 7 s (75 k-points) and 13 s (192 k-points) on 4 vCPUs (AMD EPYC).", "Our DFT code, r²SCAN single point with band energies, 3 runs (8 atoms, 5×5×5 k-mesh): from 10 s (bands at 4 k-points) to 25 s (bands at 66 k-points) on 4 vCPUs (AMD EPYC), summing to 46 s.", "Our DFT code, HSE06 single point with band energies (8 atoms, 5×5×5 k-mesh, bands at 1 k-point): 64 s on 16 vCPUs (AMD EPYC).", "Our DFT code, HSE06 single point (8 atoms, 5×5×5 k-mesh): 57 s on 16 vCPUs (AMD EPYC).", "Our DFT code, r²SCAN DFPT Γ-point phonons, permittivity and Born charges with their ground state (8 atoms, 5×5×5 k-mesh, further k-points of its own for the field's response): 42 s on 16 vCPUs (AMD EPYC).", "pydefect, finite-size charge corrections, 47 runs: 2 to 3 s each on 4 vCPUs, summing to 1.7 min.", "Its runs, timed or not, include those on the perfect crystal, and any on an element, but not those behind its hull of competing phases."]}}